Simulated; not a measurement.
{"formula": "RaNpS3", "space_group": "Pnma", "property": "Mössbauer parameters", "of": {"nucleus": "237Np"}, "method": {"name": "r²SCAN+rVV10", "program": "dft", "known_error": "In our tests its isomer shifts missed 6 measured ones by 6 mm/s on average, of a range of 92."}, "notes": ["The parameters are for atoms at rest. They are calculated with harder PAW data than usual. Velocities are for the γ ray of 59.54 keV. The coupling is eQVzz, for the ground level's tabulated quadrupole moment Q of +3886 mb (Stone, IAEA, INDC(NDS)-0833, 2021).", "The isomer shift is against NpAl₂, from the density at the nucleus by a straight line that is fitted to the measured shifts of 6 sites. So few sites, of which only one is in a metal, make the known error itself unsure. The one of Np(VI) was missed by 16 mm/s when it was left out of the fit. We haven't compared this nucleus's calculated couplings with measured ones.", "Spin–orbit coupling is left out, which can move the gradients at and beside Np. In our tests it moved some heavy elements' by next to nothing, and Bi's in Bi₂Se₃ by over half.", "The gradients are those of the magnetic state, whose order, uneven filling of the orbitals or slight distortion can give a site a gradient or an asymmetry that the structure's symmetry forbids.", "The remaining notes are on the crystal's structure and ground state.", "Nearly all the compounds of Ra from which the hull is built are copies of like elements' compounds, so a missing competing phase is likelier than usual.", "A partly filled 5f shell has several states in r²SCAN, and a calculation can end in one that is up to 0.1 eV per atom above the lowest, with another gap and another ranking of the magnetic orders.", "The ground state's moments on neptunium are the spins alone, without the orbital moments that spin–orbit coupling brings. The real moments on neptunium, and their order, may be quite different, or they may vanish.", "r²SCAN puts the filled 5f levels of neptunium too high and the empty ones too low, so the real gap may be much wider than r²SCAN's.", "With spin–orbit coupling a gap in r²SCAN+rVV10 is usually too narrow, so it needn't be nearer the real one than the gap without.", "r²SCAN+rVV10 can choose the wrong magnetic order, or give one to a crystal that really has none."], "caution": "The crystal's structure or ground state is in some doubt; see the notes after the results.", "values": {"sites": {"Np": {"isomer_shift_mm_per_s": -5, "quadrupole_coupling_mm_per_s": null}}}, "structure": {"cell": {"a": 7.413, "b": 10.441, "c": 7.36}, "sites": [["Ra", "4c", 0.0417, 0.25, 0.4909], ["Np", "4a", 0, 0, 0], ["S", "4c", 0.4897, 0.25, 0.5697], ["S", "8d", 0.2119, 0.5369, 0.7121]], "relaxed_in": "r²SCAN+rVV10", "starting_structure": "a guess, made by putting other elements into another crystal's structure, with its cell estimated from like compounds, by learned potentials and a fit to DFT's volumes"}, "ground_state": {"method": "r²SCAN+rVV10", "program": "dft", "energy_above_hull_meV_per_atom": 0, "magnetic_order": "ferromagnetic", "kind_of_order_is_decided_in_this_method": false}, "notes_on_the_results": {"notes": ["At Np the calculation gives a quadrupole coupling eQVzz of +4.12 mm/s, from Vzz = +2.11 at 64° to its shortest bond (to S) and η = 0.71, with Vzz in 10²¹ V/m².", "No quadrupole coupling is given as a value, since the f shell may be partly filled, and this calculation can't be relied on for which of its orbitals are filled.", "No hyperfine field is given, since at Np it usually comes mostly from the 5f electrons' orbital moment, which needs spin–orbit coupling.", "The remaining notes are on the crystal's structure and ground state.", "The magnetic order is undecided, since the lowest states are too close to rank with confidence.", "The gap depends on the order: in r²SCAN+rVV10 and on the same k-points, another state, with opposed spins and no net moment, has a gap that is 0.16 eV wider."]}, "run_times": {"this_property": ["r²SCAN+rVV10 single point with electric field gradients (20 atoms, 64 k-points, spin-polarised, 800 eV cutoff): 14 min on 16 vCPUs (Intel Xeon)."]}}